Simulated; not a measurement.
{"fragment": "SiCl3OH", "formula": "SiHOCl3", "face": "Mo₅Si₃(110)", "about": "Part of a network of reactions for the thermal atomic layer deposition of Mo5Si3 on itself. The slab was cut from the crystal at rev-vdW-DF2's lattice (a = 9.661, c = 4.905 Å), and is 6.8 Å thick, with its lowest 39% of atoms held and Si outermost. In rev-vdW-DF2 it had the lowest surface energy of 18 endings of 3 low-index faces that aren't polar, each in its smallest cell, at chemical potentials midway between those of the film's equilibria with its two neighbouring solids. In rev-vdW-DF2's tests of this slab with Cl, CO and an adatom, a finer k-mesh than the energies' moved an energy of adsorption by up to 0.01 eV (0.7%), a wider cell (where the site was the same) by 0.010 eV (0.5%), and more held layers by 0.11 eV (5.8%), where the percentages are of those energies' mean size.", "method": "Plane-wave PAW DFT. rev-vdW-DF2 made the structures and vibrations, from starts that learned potentials proposed, and r²SCAN+rVV10, optB88-vdW and RPBE are single points on those structures. optB88-vdW is close kin to rev-vdW-DF2, so their agreement shows little, and RPBE has no dispersion, so it binds large fragments too weakly. A star marks what is adsorbed. Each fragment is alone in its cell on a clean face, where a film that grows is crowded and rough. Energies are electronic, with no zero-point energy unless they say so. The slab is Mo30Si24, with its lowest 21 atoms held, in a cell of 1.01 nm² by 25 Å, with a dipole correction. Its k-mesh is 2×2 shifted for structures and 3×3 for energies, which are extrapolated from a Gaussian smearing of 0.2 eV. Each energy had a search for lower electronic states. rev-vdW-DF2's also tested for a magnet, and the other methods have spin only where it found one. Free molecules and solids were relaxed in rev-vdW-DF2 too, in cells and meshes of their own, and each method has one cutoff for them and the slab. Atoms count as bonded within 1.22 times the sum of their covalent radii plus 0.1 Å, and hollows of different stacking aren't told apart. Wavenumbers are with the slab held still, so by the reduced mass the stretch of a bond to one of its atoms is too low, by up to about half where that atom is much the lighter.", "search": "The learned potential PET-MAD relaxed 112 starts, which were made by bringing the free molecule down onto the face, so a form that lies behind a barrier isn't among them. It then tried 96 changes to the lowest. Another learned potential relaxed 144 more starts. DFT relaxed 5 of the proposed structures.", "known_errors": ["Against 9 binding energies of H, O and small molecules on Ru, Rh and Ir, derived from measurements, the mean absolute error was 0.33 eV (29% of the mean size) in rev-vdW-DF2, 0.49 (43%) in r²SCAN+rVV10, 0.33 (29%) in optB88-vdW and 0.29 (25%) in RPBE. In rev-vdW-DF2, all of them were too strong. RPBE's error is mostly that of NH₃ and two alkanes, which it binds too weakly or not at all. In rev-vdW-DF2, 7 differences between them of over 0.2 eV (0.61 on average) were 25% off, and 100% had the right sign. So rev-vdW-DF2 missed our pass mark (0.2 eV and 25%, with differences under 50% off and 85% right in sign). Trends between faces are barely tested. No measured case had a halogen, a precursor or a large ligand, or was on Mo or a compound.", "A random 75 early fragments were searched again, about three times as hard and from another seed. In rev-vdW-DF2 that found a state over 0.1 eV lower (3% of a mean formation energy) in 6 of them, by at most 0.8 eV. The larger ones among them had had about 50 to 65 starts on PET-MAD, where later ones have 112."], "adsorption_energy_eV": {"reaction": "SiCl3OH(g) → SiCl3OH*", "rev-vdW-DF2": -0.49, "r²SCAN+rVV10": -0.5, "optB88-vdW": -0.59, "RPBE": 0.15, "range": "0.74 eV, 171% of their mean size (0.10 eV without RPBE)", "signs": "differ, but only by RPBE's"}, "formation_energy_eV": {"reaction": "H2O(g) + SiH4(g) + 3 HCl(g) → SiCl3OH* + 4 H2(g)", "rev-vdW-DF2": -3.77, "r²SCAN+rVV10": -3.99, "optB88-vdW": -3.99, "RPBE": -2.68, "range": "1.31 eV, 36% of their mean size (0.22 eV without RPBE)", "signs": "agree"}, "desorption": {"about": "Whole, by detailed balance with an ideal gas, assuming that every collision sticks with no barrier, on 15 sites a nm². It may react sooner. The adsorbate's atoms vibrate harmonically on a rigid slab, with imaginary modes and those under 50 cm⁻¹ raised to that, which understates the entropy of what is loosely bound.", "°C": [200, 300, 400], "rev-vdW-DF2_zero_point_change_on_adsorbing_eV": 0.01, "free_energy_of_adsorption_at_10_Pa_eV": {"rev-vdW-DF2": [0.78, 1.03, 1.29], "r²SCAN+rVV10": [0.77, 1.02, 1.27], "optB88-vdW": [0.68, 0.93, 1.18]}, "log10_rate_constant_per_s": {"rev-vdW-DF2": [12.1, 12.9, 13.4], "r²SCAN+rVV10": [12.0, 12.8, 13.3], "optB88-vdW": [11.0, 12.0, 12.6], "range": [1.1, 0.9, 0.8]}, "unbound_at_this_structure_or_too_weakly_bound_for_a_rate_in": ["RPBE"]}, "in_rev-vdW-DF2": {"bonded": "no bond to the slab", "bonds_to_the_slab_Å": "none, and the nearest contact is 2.90 Å", "own_bonds_Å": {"O1–H2": 0.99, "O1–Si3": 1.62, "Si3–Cl4": 2.03, "Si3–Cl5": 2.05, "Si3–Cl6": 2.05}, "bader_charge_e": -0.11, "bader_charges_e": {"O1": -1.4, "H2": 0.54, "Si3": 2.97, "Cl4": -0.72, "Cl5": -0.75, "Cl6": -0.75}, "work_function_eV": {"clean": 4.92, "with_it": 5.34}, "largest_move_of_a_slab_atom_Å": 0.01, "wavenumbers_cm-1": "8 13 20 39 41 46 155 159 222 263 268 386 431 553 590 805 934 3353", "poses_and_their_eV_above_it_on_the_structures_mesh": [["no bond to the slab", 0.0], ["no bond to the slab", 0.02], ["O to 1 Mo", 0.03]], "structure_Å": "O1 0.00 0.00 2.55; H2 0.01 -0.08 1.56; Si3 0.89 -1.03 3.42; Cl4 0.73 -0.44 5.36; Cl5 0.24 -2.97 3.25; Cl6 2.87 -1.03 2.86"}, "run_times": ["a search for a fragment's poses with the learned potential PET-MAD (60 atoms): 621 s on 16 vCPUs (AMD EPYC).", "relaxations with a learned potential, and not DFT (60 atoms): 25 s on one shared H100.", "rev-vdW-DF2 relaxation of a slab, 6 runs (54 to 60 atoms): 20 to 656 s each on 16 vCPUs (AMD EPYC, Intel Xeon).", "rev-vdW-DF2 single point on a slab, with a search for lower electronic states, 3 runs (54 to 60 atoms): 17 to 255 s each on 16 vCPUs (AMD EPYC, Intel Xeon).", "r²SCAN+rVV10 single point on a slab, with a search for lower electronic states, 2 runs (54 to 60 atoms): 51 to 256 s each on 16 vCPUs (AMD EPYC, Intel Xeon).", "optB88-vdW single point on a slab, with a search for lower electronic states, 2 runs (54 to 60 atoms): 41 to 96 s each on 16 vCPUs (Intel Xeon).", "RPBE single point on a slab, with a search for lower electronic states, 2 runs (54 to 60 atoms): 37 to 41 s each on 16 vCPUs (AMD EPYC, Intel Xeon).", "rev-vdW-DF2 force constants of an adsorbate by finite differences in the DFT code (60 atoms): 624 s on 16 vCPUs (Intel Xeon)."]}